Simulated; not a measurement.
{"film": "amorphous Ga–Zn oxide (Ga:Zn = 1:2)", "defect": "an oxygen vacancy", "method": "Plane-wave PAW DFT in VASP 6.6.1, with the potentials In_d, Ga_d_GW, Zn, O and H, at 450 eV, in a periodic amorphous cell of about 72 metal atoms, made self-consistent at the one k-point (¼, ¼, ¼). Each run begins with a rough one in PBEsol, which in a charged cell gives a BRMIX warning, as it starts from neutral atoms. Every run is a single point at a structure that r²SCAN relaxed in our DFT code, in a cell that a learned potential had quenched. A defect's structure is a minimum from a search about one site. It needn't be the lowest there, nor its charge the stable one. The cell has one defect for about 100 O, and a uniform background cancels any charge. Its O are matched to the perfect film's by the least movement, which also names any vacant site, and a distance from the defect is from the nearest of that site and its H. r²SCAN and LAK are meta-GGAs, and HSE06 is a screened hybrid. A shift is a core electron's binding energy, as XPS sees it, less its element's mean in the perfect cell. An initial-state shift has no hole, and is that of the depth of r²SCAN's 1s level, for the metals too. A shift with the hole comes from the cost in total energy of taking an electron from one atom's O 1s, In 3d, Ga 2p or Zn 2p shell and out of the cell, while the valence electrons relax, without spin, and the atoms and the other core electrons are held. That cost less the 1s level's depth is set against its mean over eight O, or two atoms of that metal, drawn at random from the perfect cell, and the difference is added to the initial-state shift. A defect's cell is aligned with the perfect one on the levels of the half of the atoms that lie furthest from the defect. The atoms described are any hydroxyl's O, the nearest metal to any H on metal and, where electrons are trapped, the nearby metal or pair of metals whose spheres gain most s electrons in r²SCAN. Beside an H, those must also match the metals that hold the electrons in our DFT code. If that leaves no O or no metal, the most changed one is added, which is that within 4 Å whose 1s level the defect moves most, up or down. In, Ga and Zn count as bonded to O within 2.65, 2.35 and 2.5 Å, and to H within 2.45, 2.2 and 2.25, and H to O within 1.3.", "film's_making": "The film is modelled by 7 cubic, periodic and stoichiometric cells of 156 atoms, with no surface and no hydrogen of their own. A learned potential cooled each from a melt, at 30 K/ps from 1,900 to 700 K, at no pressure. Most compositions were cooled more slowly, but those like this one then tend to crystallise. 1 more of this film's cells was dropped for beginning to crystallise. r²SCAN relaxed the cells to zero pressure, though a cube keeps a shear stress of about 1 GPa, and aged them: it put a vacancy (neutral, and +2) or a proton at each O, or a hydride beside each metal atom, relaxed, undid that and relaxed again, and kept any form that was over 0.04 eV lower with no O–O or metal–metal bond. A wider search can still find lower ones. A sputtered or ALD film isn't made so, and its structure may differ.", "known_errors": "An initial-state shift can have the wrong sign beside a defect: in our first 450 or so defects, r²SCAN's hole added 0.4 to 1.0 eV at a hydroxyl, and took 0.3 to 1.0 eV from a metal with trapped electrons, 0.2 ± 0.1 from a hydride's metal and 0.1 ± 0.2 from an O beside a vacancy. Beside a charged defect that was alone, with no free carriers, the shifts would be roughly 0.2 eV higher for each positive charge and lower for each negative one, which can be 100% of them, and that isn't added. The few drawn atoms leave the zero of the shifts with a hole unsure by about 0.04 eV, or 8% of a shift of 0.5 eV. In five defects' cells, a cutoff of 600 eV or four k-points moved r²SCAN's shifts by at most 0.01 eV, or 2% of their mean size. Between gases, such shifts were within about 5% of those of PySCF with all electrons, though each metal had only two or three gases. No larger cell was tried, and no second code has repeated a film.", "lab_check": "Against hydroxyls' measured O 1s shifts in eight crystalline hydroxides and oxyhydroxides, r²SCAN's were 14% (0.16 eV) off on average, mostly too small, which passes our bar of 25%. LAK's and HSE06's were 12% off. In amorphous InGaZnO₄, ZnGa₂O₄ and ZnAl₂O₄, seven separations of O 1s from a metal's line, less the same in that metal's own oxide, were 92% (0.23 eV) off in r²SCAN, which misses that bar, though the sources themselves scatter by 0.1 to 0.3 eV. The shifts of metal–metal bonds in GaSe and InSe had the right sign and were 33% too small, but are too few for a test. No shift at a vacancy or a hydride was checked.", "series": "XPS shifts: oxygen vacancies in amorphous Ga–Zn oxide (Ga:Zn = 1:2)", "cell": {"name": "cell 7, site 137", "atoms_with_no_defect": "Ga24 Zn48 O84", "side_Å": 12.62, "film's_density_g/cm³": 5.14}, "charge": "0", "metals_about_the_vacant_site_in_the_perfect_film": "Zn4", "atoms_within_4_Å_of_the_defect_or_described_below,_by_their_numbers_in_this_cell,_xyz_in_Å": "the vacant site: 0.00 0.00 0.00; Zn 30: 0.76 0.70 1.33; Zn 33: -1.78 0.33 -0.07; Zn 49: -0.63 -1.50 1.11; O 148: -0.66 2.01 0.93; O 97: 2.47 0.27 0.44; O 152: 1.29 -1.54 -2.12; O 101: 0.28 -0.64 2.85; Zn 67: 2.71 -0.18 -1.39; O 124: -0.67 -3.09 -0.39; O 142: -2.78 -0.94 -1.39; Zn 66: -1.06 3.00 -0.74; Ga 22: 1.06 -3.07 -1.09; O 77: -2.54 1.84 -1.40; O 72: -3.50 -0.56 1.30; Zn 45: -2.09 -2.68 -1.66; O 151: 2.15 1.72 2.60; Zn 28: -0.26 -1.43 -3.53; O 85: 1.85 -3.32 0.54; O 73: 2.81 1.61 -2.16; Ga 10: 3.29 1.80 1.05; O 129: 0.04 3.13 -2.38; O 119: -1.52 -2.80 2.36", "about_this_form": ["In r²SCAN this form's highest filled level lies 0.3 to 0.7 eV under the conduction edge. "], "atoms": [{"line": "O 1s of atom 148", "is": "the most changed O within 4 Å", "neighbours_(and_how_many_O_each_metal_has)": "Zn at 1.97 Å (4 O), Zn at 1.97 Å (4 O), Zn at 1.98 Å (4 O), Zn at 2.25 Å (4 O)", "from_the_defect_Å": 2.31, "in_the_perfect_film": "Zn at 1.90 Å (4 O), Zn at 1.92 Å (4 O), Zn at 1.93 Å (4 O)", "moved_from_there_Å": 0.88, "initial-state_shift_in_r²SCAN_eV": -0.24, "of_which_the_change_from_the_perfect_film_eV": 0.54, "shift_with_the_hole_eV": {"r²SCAN": -0.73, "LAK": -0.76, "HSE06": -0.84}}, {"line": "Zn 2p of atom 49", "is": "a metal with a share of the trapped electrons", "neighbours": "O at 2.01, 2.14 and 2.19 Å; nearest metal Zn at 2.46 Å", "from_the_defect_Å": 1.97, "in_the_perfect_film": "O at 1.97, 1.98, 2.06 and 2.10 Å; nearest metal Zn at 2.79 Å", "moved_from_there_Å": 0.18, "s_electrons_gained_in_r²SCAN": 0.13, "initial-state_shift_in_r²SCAN_eV": 0.79, "of_which_the_change_from_the_perfect_film_eV": 0.17, "shift_with_the_hole_eV": {"r²SCAN": -0.05, "LAK": -0.07, "HSE06": -0.2}}], "other_atoms_within_4_Å": {"columns": "the atom (and its neighbours), its distance from the defect in Å, its initial-state shift in r²SCAN, and the change in that from the perfect film, in eV", "rows": ["Zn 30 (4 O) 1.68 0.09 -0.16", "Zn 33 (4 O, was 3 O) 1.81 0.67 0.24", "O 97 (GaZn2) 2.52 -0.44 -0.21", "O 152 (GaZn3) 2.92 0.42 -0.22", "O 101 (GaZn3) 2.93 0.42 -0.24", "Zn 67 (4 O) 3.05 -0.23 -0.36", "O 124 (GaZn3) 3.19 0.23 -0.19", "O 142 (Zn4) 3.25 -0.15 0.01", "Zn 66 (4 O) 3.26 -0.27 0.16", "Ga 22 (4 O) 3.43 0.24 -0.18", "O 77 (GaZn3, was GaZn2) 3.43 -0.41 0.14", "O 72 (GaZn3, was GaZn2) 3.78 0.20 0.42", "Zn 45 (4 O) 3.78 -0.17 0.03", "O 151 (Ga2Zn2) 3.79 -0.08 -0.44", "Zn 28 (4 O) 3.82 -0.12 0.07", "O 85 (GaZn2) 3.84 0.10 -0.21", "O 73 (GaZn2, was GaZn3) 3.89 -0.58 -0.40", "Ga 10 (4 O) 3.89 -0.06 -0.16", "O 129 (Zn4) 3.93 -0.18 0.18", "O 119 (Zn4) 3.97 0.14 -0.02"]}, "initial-state_shifts_in_r²SCAN_of_the_cell's_83_O": {"mean_change_from_the_perfect_film_of_the_13_within_4_Å_eV": -0.05, "greatest_eV": {"here": 1.26, "at_the_same_sites_in_the_perfect_film": 1.23}, "number_over_+0.8_eV": {"here": 1, "at_the_same_sites_in_the_perfect_film": 1}}, "mean_seconds_for_one_hole_on_16_vCPUs,_with_the_last_two_starting_from_r²SCAN's_orbitals": {"the start in PBEsol": 172, "r²SCAN": 294, "LAK": 246, "HSE06": 1918}, "run_times": ["r²SCAN ground state, with core levels and field gradients, in VASP, 2 runs (155 to 156 atoms): 328 to 470 s each on 16 vCPUs (AMD EPYC).", "single points with a core hole in r²SCAN, then LAK, then HSE06, in VASP, 2 runs (155 atoms): 2,230 to 3,035 s each on 16 vCPUs (AMD EPYC, Intel Xeon).", "LAK ground state, with core levels and field gradients, in VASP (155 atoms): 528 s on 16 vCPUs (AMD EPYC).", "HSE06 ground state, with core levels and field gradients, in VASP (155 atoms): 3,339 s on 16 vCPUs (Intel Xeon)."]}